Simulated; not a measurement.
{"formula": "Zn4InGaO7", "space_group": "P6_3/mmc", "property": "vacancy", "of": {"defect": "In vacancy", "charge": 0}, "method": {"name": "r²SCAN supercell, relaxed in a fixed cell", "program": "dft", "known_error": "In 25 pure metals the vacancy's energy was 0.3 eV from the measured one on average and up to 1.1 eV off, and five vacancies other than O's in compounds with a gap were 0.2 to 1.1 eV too low; no alloy or metallic compound was checked, and of magnetic compounds only two oxides, whose O vacancies were 0.3 and 0.9 eV too high."}, "notes": ["It is in a supercell of 182 atoms that repeats every 8.7 Å.", "In the compound the chemical potential of In is at most its element's, and wherever it is lower, the vacancy costs less by as much.", "Only the neutral defect was calculated, though in a crystal with a gap a charged one may cost less.", "The remaining notes are on the crystal's structure and ground state.", "The gap of an oxide of Zn, Cd, In or tetravalent Sn in r²SCAN is often half the real one."], "caution": "Some of these results are doubtful; see the notes after them.", "structure": {"cell": {"a": 3.279, "c": 32.833}, "sites": [["Zn", "4e", 0, 0, 0.1713], ["Zn", "4f", "1/3", "2/3", 0.0928], ["In", "2a", 0, 0, 0], ["Ga", "2c", "1/3", "2/3", 0.25], ["O", "2b", 0, 0, 0.25], ["O", "4e", 0, 0, 0.1114], ["O", "4f", "1/3", "2/3", 0.0331], ["O", "4f", "1/3", "2/3", 0.19]], "relaxed_in": "r²SCAN", "starting_structure": "a calculated one from the Materials Project"}, "values": {"formation_energy_with_its_atom_put_in_its_element_eV": 9.54, "the_same_with_no_atom_moved_eV": 10.19, "element_as": "tetragonal In (space group I4/mmm)", "change_of_net_moment_muB": 3.0}, "ground_state": {"method": "r²SCAN", "program": "dft", "energy_above_hull_meV_per_atom": 13, "magnetic_order": "none"}, "notes_on_the_results": {"notes": ["Relaxing moves the nearest atoms: 6 O by 0.20 Å outwards.", "The crystal's gap in r²SCAN is 1.54 eV, and the vacancy leaves 3.0 empty states about 0.1 eV above the valence band.", "Many real oxides, nitrides and halides trap a hole on one or two anions beside a cation's vacancy, and a functional without exact exchange tends to spread it. So such a vacancy's empty levels may lie much deeper in the gap, and nothing here shows that it is a shallow acceptor.", "A learned potential (PET-OMat) gave DFT its first guess. It also pushed the atoms around this vacancy to look for other minima, and the lowest that it reached in that way led DFT to a higher form. Two further starting structures for DFT had a new bond between two of the vacancy's anions. Those gave no clearly lower form. Also relaxed: the same site from a pushed guess, 0.08 eV higher (its largest move is O's 1.04 Å and its shortest new contact is O–O at 1.33 Å); the same site from a starting structure with bonded anions, 0.48 eV higher (its largest move is O's 1.88 Å and its shortest new contact is O–O at 1.39 Å)."]}, "run_times": {"this_property": ["Choice of a supercell: 2 s on 16 vCPUs (AMD EPYC).", "The learned potential PET-OMat, relaxations of a supercell with a vacancy (181 atoms, 1 defect position): 97 s on 16 vCPUs (AMD EPYC).", "r²SCAN relaxation in a fixed cell, 9 runs (9 k-points): from 68 s (182 atoms, 5 steps) to 12 min (181 atoms, spin-polarised, 7 steps) on 16 vCPUs, summing to 62 min.", "r²SCAN single point, 14 runs: from 15 s (26 atoms, 63 k-points) to 8.3 min (181 atoms, 9 k-points, spin-polarised) on 16 vCPUs, summing to 59 min.", "Together these used 33 vCPU-hours.", "Its runs, timed or not, include those on the perfect crystal, but not any shared ones behind its element's energy."]}}